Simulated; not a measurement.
{"formula": "Ra2SbI", "space_group": "R-3m", "property": "spin–orbit splittings at the band edges", "method": {"name": "r²SCAN with spin–orbit coupling", "program": "dft", "known_error": "In our tests on 11 semiconductors with no atom heavier than tellurium, r²SCAN's split-off energies were typically 5% under the measured ones (in Carrier and Wei, arXiv:cond-mat/0403409), while its gaps are usually too narrow, and its spin splittings have had only one test against measurement (Sakano et al., arXiv:1205.3005)."}, "notes": ["The bands, and so the gap, were made self-consistent with spin–orbit coupling, with no atom moved.", "The crystal has an inversion, which with time reversal keeps every level twofold, so no band's spins are split.", "Coordinates of k are in the reciprocal axes of the conventional cell.", "The remaining notes are on the crystal's structure and ground state.", "Nearly all the compounds of Ra from which the hull is built are copies of like elements' compounds, so a missing competing phase is likelier than usual.", "The gap in r²SCAN+rVV10 is typically 20 to 30% too narrow, by our tests.", "With spin–orbit coupling a gap in r²SCAN+rVV10 is usually too narrow, so it needn't be nearer the real one than the gap without."], "structure": {"cell": {"a": 5.201, "c": 25.227}, "sites": [["Ra", "6c", 0, 0, 0.2604], ["Sb", "3a", 0, 0, 0], ["I", "3b", 0, 0, 0.5]], "relaxed_in": "r²SCAN+rVV10", "starting_structure": "a guess, made by putting other elements into another crystal's structure, with its cell estimated from like compounds, by learned potentials and a fit to DFT's volumes"}, "values": {"r²SCAN_gap_without_the_coupling_eV": 1.36, "r²SCAN_gap_with_the_coupling_eV": 1.23, "valence_top_at": "Γ", "conduction_bottom_at": "zone-boundary point k = (0, 0.5, 1)", "valence_spin_splitting_meV": 0, "valence_spin_splitting_coefficient_α_eV_Å": 0, "conduction_spin_splitting_meV": 0, "conduction_spin_splitting_coefficient_α_eV_Å": 0}, "ground_state": {"method": "r²SCAN+rVV10", "program": "dft", "energy_above_hull_meV_per_atom": 0, "magnetic_order": "none"}, "notes_on_the_results": {"notes": ["Without the coupling, neither edge is a threefold level that lies clear of the other bands, so no split-off energy is given."]}, "run_times": {"this_property": ["r²SCAN single point, 2 runs (4 atoms): 11 s (49 k-points) and 13 s (196 k-points) on 4 vCPUs (Intel Xeon).", "r²SCAN single point with band energies, 2 runs (4 atoms, 49 k-points): 9 s (bands at 8 k-points) and 12 s (bands at 36 k-points) on 4 vCPUs (Intel Xeon).", "r²SCAN+SOC single point with band energies (4 atoms, 49 k-points, with a search for the band edges over many further k-points): 62 s on 16 vCPUs (Intel Xeon).", "Together these used 20 vCPU-minutes."]}}